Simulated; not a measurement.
{"formula": "MgPd5P", "space_group": "P4/mmm", "property": "vacancy", "of": {"defect": "P vacancy", "charge": 0}, "method": {"name": "r²SCAN supercell, relaxed in a fixed cell", "program": "dft", "known_error": "In 25 pure metals the vacancy's energy was 0.3 eV from the measured one on average and up to 1.1 eV off; no alloy or metallic compound was checked, and of magnetic compounds only two oxides, whose O vacancies were 0.3 and 0.9 eV too high."}, "notes": ["It is in a supercell of 56 atoms that repeats every 10.4 Å.", "In the compound the chemical potential of P is at most its element's, and wherever it is lower, the vacancy costs less by as much."], "caution": "Some of these results are doubtful; see the notes after them.", "values": {"formation_energy_with_its_atom_put_in_its_element_eV": 3.88, "the_same_with_no_atom_moved_eV": 3.97, "element_as": "black P (space group Cmce; measured enthalpies usually start from red P or else from white P, which lies higher)", "change_of_net_moment_muB": 0.0}, "structure": {"cell": {"a": 3.907, "c": 6.91}, "sites": [["Mg", "1a", 0, 0, 0], ["Pd", "1c", 0.5, 0.5, 0], ["Pd", "4i", 0, 0.5, 0.2962], ["P", "1d", 0.5, 0.5, 0.5]], "relaxed_in": "r²SCAN", "starting_structure": "a calculated one from the Materials Project"}, "ground_state": {"method": "r²SCAN", "program": "dft", "energy_above_hull_meV_per_atom": 0, "magnetic_order": "none"}, "notes_on_the_results": {"notes": ["The energy with no atom moved is rough, since it adds the gain by relaxing as found on the relaxation's coarser k-points.", "Relaxing moves the nearest atoms: 8 Pd by 0.03 Å inwards.", "The final run's finer k-points raised the vacancy's energy by 0.27 eV, which is included. A learned potential (PET-OMat) gave DFT its first guess, and found no other low minimum by pushing the atoms around this vacancy."]}, "run_times": {"this_property": ["The learned potential PET-OMat, relaxations of a supercell with a vacancy (55 atoms, 1 defect position): 33 s on 16 vCPUs (AMD EPYC).", "r²SCAN relaxation in a fixed cell, 2 runs (16 k-points): 24 s (55 atoms, 4 steps) and 26 s (56 atoms, 5 steps) on 16 vCPUs (AMD EPYC).", "r²SCAN single point, 3 runs (55 atoms): from 33 s (16 k-points, spin-polarised) to 65 s (192 k-points) on 16 vCPUs (AMD EPYC), summing to 2.2 min.", "r²SCAN single point, 3 runs: from 7 s (7 atoms, 128 k-points) to 43 s (55 atoms, 16 k-points) on 4 vCPUs (AMD EPYC), summing to 72 s.", "Together these used 62 vCPU-minutes.", "Its runs, timed or not, include those on the perfect crystal, but not any shared ones behind its element's energy."]}}